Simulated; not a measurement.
{"formula": "Sr2Pd6InGe", "space_group": "C2/m", "property": "electric field gradients and quadrupole couplings", "method": {"name": "r²SCAN", "program": "our DFT code", "known_error": "In our tests on 74 crystals, 83 quadrupole couplings of various elements lay typically 10% from the measured ones, and within 25% four times in five, though small ones can be far off."}, "notes": ["The gradients are for atoms at rest. Vzz is the tensor's principal value of largest size. A coupling is the size of eQVzz/h, for the isotope's tabulated quadrupole moment Q (Stone, IAEA, INDC(NDS)-0833, 2021). A site's number counts its element's sites in the structure's order.", "Spin–orbit coupling is left out, which can move the gradients at and beside In. In our tests it moved some heavy elements' by next to nothing, and Bi's in Bi₂Se₃ by over half."], "caution": "Some of these results are doubtful; see the notes after them.", "values": {"sites": {"Sr": {"Vzz_1e21_V_per_m2": 1.1, "asymmetry": 0.13, "isotope": "87Sr", "quadrupole_coupling_size_MHz": 8.09, "highest_NQR_line_MHz": 1.35}, "Pd1": {"Vzz_1e21_V_per_m2": -8.14, "asymmetry": 0.38, "isotope": "105Pd", "quadrupole_coupling_size_MHz": 130, "highest_NQR_line_MHz": 37.9}, "Pd2": {"Vzz_1e21_V_per_m2": -10.5, "asymmetry": 0.35, "isotope": "105Pd", "quadrupole_coupling_size_MHz": 167, "highest_NQR_line_MHz": 48.9}, "In": {"Vzz_1e21_V_per_m2": -25.2, "asymmetry": 0.07, "Vzz_axis": "at 36° to its shortest bond (to Pd)", "isotope": "115In", "quadrupole_coupling_size_MHz": 470, "highest_NQR_line_MHz": 78.4}, "Ge": {"Vzz_1e21_V_per_m2": -12.9, "asymmetry": 0.02, "isotope": "73Ge", "quadrupole_coupling_size_MHz": 61.1, "highest_NQR_line_MHz": 10.2}}}, "structure": {"cell": {"a": 12.078, "b": 5.615, "c": 8.538, "beta": 131.12}, "sites": [["Sr", "4i", 0.2512, 0, 0.7878], ["Pd", "4i", 0.2516, 0, 0.3958], ["Pd", "8j", 0.0145, 0.2475, 0.2797], ["In", "2a", 0, 0, 0], ["Ge", "2d", 0, 0.5, 0.5]], "relaxed_in": "r²SCAN", "starting_structure": "a calculated one from the Alexandria database"}, "ground_state": {"method": "r²SCAN", "program": "our DFT code", "energy_above_hull_meV_per_atom": 79, "magnetic_order": "none"}, "notes_on_the_results": {"notes": ["By Löwdin's projections, In's p orbital along the axis of Vzz holds 0.93 electrons, and the two across it 0.65 each on average. These counts move charge from anions to cations, so they compare only between sites with like neighbours, and to about 0.03 electron. In our tests such counts followed large changes of a gradient, but not always those of about 10%.", "The gradient at Pd1 and Pd2 is what is left of large parts that cancel. In our repeats of gradients over 0.3 × 10²¹ V/m² that passed our other checks, our DFT code's and VASP's sizes differed by over a quarter at 3 of 36 sites of Pd and 12 of 55 of Pt.", "At Sr, Pd1, Pd2 and Ge, a coarser mesh of k-points may change the gradient by up to a quarter, or by 0.04 × 10²¹ V/m² where it is small."]}, "run_times": {"this_property": ["Our DFT code, r²SCAN single point with electric field gradients, 2 runs (10 atoms): 20 s (900 k-points) and 35 s (2,025 k-points) on 16 vCPUs (AMD EPYC).", "Our DFT code, r²SCAN single point (10 atoms, 486 k-points): 19 s on 16 vCPUs (AMD EPYC).", "Together these used 20 vCPU-minutes."]}}